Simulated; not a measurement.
{"formula": "C12H16N2O4", "space_group": "P2_1/c", "property": "band gap", "method": {"name": "HSE06, without phonons or spin–orbit coupling, but for the values that name the coupling", "program": "dft", "known_error": "In our tests on crystals of molecules or rare-gas atoms, HSE06's gap was 2 to 4.6 eV narrower than our G₀W₀'s and 3.8 narrower than one measured band gap, though 0.3 above one edge of absorption."}, "notes": ["Coordinates of k are in the reciprocal axes of the conventional cell."], "values": {"band_gap_eV": 4.37, "gap_type": "direct", "valence_top_at": "Γ", "conduction_bottom_at": "Γ", "least_direct_gap_eV": 4.37, "band_gap_with_spin_orbit_eV": 4.37}, "structure": {"cell": {"a": 4.933, "b": 13.404, "c": 8.59, "beta": 100.14}, "sites": [["C", "4e", 0.0326, 0.0996, 0.0419], ["C", "4e", 0.1103, 0.537, 0.3729], ["C", "4e", 0.1443, 0.0635, 0.9143], ["C", "4e", 0.2791, 0.6211, 0.9826], ["C", "4e", 0.2907, 0.1365, 0.8275], ["C", "4e", 0.3873, 0.6713, 0.8479], ["H", "4e", 0.0613, 0.1774, 0.0746], ["H", "4e", 0.1303, 0.6712, 0.024], ["H", "4e", 0.1943, 0.5672, 0.2744], ["H", "4e", 0.1728, 0.5517, 0.9428], ["H", "4e", 0.2153, 0.7012, 0.7624], ["H", "4e", 0.4093, 0.1573, 0.355], ["H", "4e", 0.4769, 0.0278, 0.7124], ["H", "4e", 0.4817, 0.2341, 0.6063], ["O", "4e", 0.2574, 0.2275, 0.8474], ["O", "4e", 0.4954, 0.5951, 0.1089], ["N", "4e", 0.4533, 0.1024, 0.7307]], "relaxed_in": "r²SCAN+rVV10", "starting_structure": "a measured one from the Crystallography Open Database"}, "ground_state": {"method": "r²SCAN+rVV10", "program": "dft", "energy_above_hull_meV_per_atom": 152, "band_gap_eV": 3.43, "magnetic_order": "none"}, "notes_on_the_results": {"notes": ["The conduction bands are as low at the zone-boundary point k = (0, 0, 0.5), to within 0.01 eV.", "Spin–orbit coupling doesn't change the gap in r²SCAN on this structure, and so is taken not to change HSE06's.", "The remaining notes are on the crystal's structure and ground state.", "Its volume ends 5% smaller than in the measured structure from which it began. The calculation leaves out thermal and zero-point expansion."]}, "run_times": {"this_property": ["HSE06 single point with band energies (68 atoms, 12 k-points, bands at 6 k-points): 41 s on 16 vCPUs (Intel Xeon).", "r²SCAN single point, 2 runs (68 atoms): 10 s (20 k-points) and 24 s (80 k-points) on 16 vCPUs (Intel Xeon).", "r²SCAN single point with band energies, 2 runs (68 atoms, 20 k-points): 24 s (bands at 29 k-points) and 26 s (bands at 90 k-points) on 16 vCPUs (Intel Xeon).", "r²SCAN+SOC single point with band energies (68 atoms, 20 k-points, with a search for the band edges over many further k-points): 25 s on 16 vCPUs (Intel Xeon).", "Together these used 40 vCPU-minutes.", "Of these, the runs added for a study of the band edges with spin–orbit coupling (methods run: r²SCAN, r²SCAN+SOC) used 29 vCPU-minutes.", "A calculation may also rest on runs that weren't added for it."]}}